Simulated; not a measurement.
{"formula": "Ba2RuRhSi2", "space_group": "P-4m2", "property": "Mössbauer parameters", "of": {"nucleus": "99Ru"}, "method": {"name": "r²SCAN+rVV10", "program": "dft", "known_error": "In our tests its isomer shifts missed 11 measured ones by 0.06 mm/s on average, of a range of 1.9."}, "notes": ["The parameters are for atoms at rest. Velocities are for the γ ray of 89.4 keV. The coupling is eQVzz, for the excited level's tabulated quadrupole moment Q of +231 mb (Stone, IAEA, INDC(NDS)-0833, 2021).", "The hyperfine field rests on the calculated magnetic order, leaves out its orbital and dipolar parts, which can be as large, and isn't given as a value. In our tests on two oxides, with parallel spins, it was 0.9 and 2.9 times the measured one.", "The isomer shift is against Ru metal, from the density at the nucleus by a straight line that is fitted to the measured shifts of 11 sites. Four of those are complex ions, which we calculated in salts of our own choice. We haven't compared this nucleus's calculated couplings with measured ones.", "The gradients are those of the magnetic state, whose order, uneven filling of the orbitals or slight distortion can give a site a gradient or an asymmetry that the structure's symmetry forbids.", "The remaining notes are on the crystal's structure and ground state.", "r²SCAN+rVV10 can give a metal moments that are too large, or that the real one lacks, and can choose the wrong order."], "structure": {"cell": {"a": 4.195, "c": 9.493}, "sites": [["Ba", "2g", 0, 0.5, 0.2907], ["Ru", "1a", 0, 0, 0], ["Rh", "1b", 0.5, 0.5, 0], ["Si", "2g", 0, 0.5, 0.8842]], "relaxed_in": "r²SCAN+rVV10", "starting_structure": "a calculated one from the Open Quantum Materials Database"}, "values": {"sites": {"Ru": {"isomer_shift_mm_per_s": -0.31, "quadrupole_coupling_mm_per_s": 0.41, "Vzz_1e21_V_per_m2": 5.33, "asymmetry": 0, "Vzz_axis": "along c", "contact_hyperfine_field_T": null}}}, "ground_state": {"method": "r²SCAN+rVV10", "program": "dft", "energy_above_hull_meV_per_atom": 0, "magnetic_order": "ferromagnetic", "kind_of_order_is_decided_in_this_method": false}, "notes_on_the_results": {"notes": ["At Ru the calculation gives a contact hyperfine field of −5.7 T, counted as positive along the crystal's net spin moment.", "By Löwdin's projections, Ru's d orbitals hold 7.54 electrons, and dxy + dx²−y² − (dxz + dyz)/2 − dz² is −0.24, with z along the axis of Vzz. These counts move charge from anions to cations, so they compare only between sites with like neighbours, and to about 0.03 electron. A positive imbalance makes Vzz more positive, but uneven p orbitals, which aren't counted, often outweigh it."]}, "run_times": {"this_property": ["r²SCAN+rVV10 single point with electric field gradients, 2 runs (6 atoms, spin-polarised): 44 s (1,152 k-points) and 59 s (2,352 k-points) on 16 vCPUs (AMD EPYC).", "r²SCAN+rVV10 single point (6 atoms, 576 k-points, spin-polarised): 88 s on 4 vCPUs (AMD EPYC).", "Together these used 33 vCPU-minutes."]}}